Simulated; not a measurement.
{"formula": "HoSnGe", "space_group": "Cmcm", "property": "optical response and colour of a metal", "method": {"name": "r²SCAN", "program": "our DFT code", "known_error": "In our tests on 21 metals, its reflectance near 633 nm missed the measured one by 4 percentage points in the median, but by 19 to 28 in copper, TiN and AuAl₂, and in an earlier test by 38 in VN."}, "notes": ["The spectrum is that of independent particles, without local fields or spin–orbit coupling. The free electrons' damping isn't calculated, but taken as 0.1 eV. The transitions between bands are smeared by 0.1 eV, and their lifetimes, which would smooth peaks and dips, are left out.", "A reflectance is a flat surface's at normal incidence, and the colour is that of its mirror reflection in daylight. They and ε are means over polarisations. The film is free-standing and has that mean ε, and the sunlight is AM1.5G. The sphere is far smaller than the wavelength, and a value for a range is a mean over photon energy. The dip is the lowest clear local minimum from 390 to 750 nm, and its place is only rough.", "The 4f electrons of Ho are held in the core, so every transition from or to them is missing.", "The lowest plasmon is taken as the first energy at which ε₁ rises through zero with an ε₂ under 2, or under 5 if that zero is sharp. The strongest peak of energy loss can lie far higher. Over 8 eV ε₁ often grazes zero, so the plasmon can be many eV wide, and another zero could have counted. Its energy hasn't been tested against measurement.", "The remaining notes are on the crystal's structure and ground state.", "Ho is calculated as trivalent, with its 4f electrons held in the core, so their moment and levels are left out. Its PAW file is pslibrary's, regenerated with an added f projector that was set by agreement with VASP.", "The ground state's values with spin–orbit coupling are our DFT code's without it, plus the changes that VASP finds in r²SCAN, since our DFT code can't add it with our PAW files that hold 4f electrons in the core."], "structure": {"cell": {"a": 4.231, "b": 16.469, "c": 4.017}, "sites": [["Ho", "4c", 0, 0.0954, 0.25], ["Sn", "4c", 0, 0.7441, 0.25], ["Ge", "4c", 0, 0.449, 0.25]], "relaxed_in": "r²SCAN", "starting_structure": "a calculated one from the Materials Project"}, "values": {"unscreened_plasma_energy_of_free_electrons_eV": 5.39, "least_unscreened_plasma_energy_over_polarisations_eV": 3.52, "polarisation_of_plasmon_and_onset": "along c", "lowest_plasmon_eV": 14.99, "interband_onset_eV": null, "reflectance_percent": {"450 nm": 48, "550 nm": 49, "633 nm": 56, "650 nm": 55}, "permittivity_at_633_nm": {"ε1": -2.0, "ε2": 18}, "dip_in_reflectance": {"wavelength_nm": 460, "reflectance_percent": 48}, "interband_ε2": {"0.5 eV": 57, "0.75 eV": 39, "1 eV": 24, "1.25 eV": 21, "1.5 eV": 20, "2 eV": 17, "3 eV": 17, "5 eV": 9.3}, "plasmonic_quality_−ε1/ε2_at_633_nm": 0.11, "colour_CIELAB": {"L*": 77, "a*": 3, "b*": 2, "C*": 4}, "sunlight_absorbed_by_an_opaque_piece_percent": 40, "daylight_through_a_10_nm_film_percent": 28, "width_of_hyperbolic_range_eV": 0.0, "absorption_of_a_small_sphere_in_water_um2_per_um3": {"400 to 700 nm": 15, "700 to 1350 nm": 5.5}, "mean_interband_ε2_from_800_to_2500_nm": 30}, "ground_state": {"method": "r²SCAN", "program": "our DFT code", "energy_above_hull_meV_per_atom": 0, "magnetic_order_without_4f_moments": "none"}, "notes_on_the_results": {"notes": ["The free electrons' plasma energy is 5.39 eV (5.5 along a, 3.5 along b and 6.7 along c). The plasmon is given for light polarised along c, where the crystal conducts best. That polarisation's ε₁ first rises through zero at 2.19 eV, but with an ε₂ of 14 that is too damped to count as a plasmon. The lowest zero that is sharp, or has little loss, is the plasmon at 14.99 eV.", "For light polarised along c, the ε₂ of the transitions between bands is already over 1 at 0.3 eV, the lowest energy that is looked at, so no onset is given. A clear window, in which it stays under 1 just above the plasmon, is looked for only where the plasmon lies under 5 eV.", "At 633 nm, by axis, ε is −5.8 + 17i along a, 5.5 + 20i along b and −5.5 + 17i along c. Depending on the polarisation, it reflects 59% along a, 50% along b and 58% along c, a contrast of 9 points.", "The absorption of a small sphere of it in water has no strong, clear peak between 0.5 and 5 eV, but rises to 57 μm² per μm³ by 5 eV. The sphere's plasmon needs ε₁ near −3.5 and a small ε₂.", "From 0.92 eV to 2.70 eV, ε₁ is negative for one polarisation and positive for another. But to count as hyperbolic it has to be larger in size than ε₂ in both, and no such range is 0.05 eV wide. Within that stretch it comes nearest at 1.88 eV, where ε is −5.4 + 17i along a, 5.8 + 19i along b and −4.9 + 18i along c."]}, "run_times": {"this_property": ["Our DFT code, r²SCAN single point with independent-particle optics (6 atoms, 448 k-points, 50 empty bands): 28 min on 4 vCPUs (AMD EPYC)."]}}